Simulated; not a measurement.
{"step": "O2* → 2 O*", "covered_by": "CH2CHCH2*, 3 in the cell, or 3.0 a nm²", "face": "Rh(111)", "about": "Part of a network of reactions for the thermal atomic layer deposition of Rh on itself. The slab was cut from the crystal at rev-vdW-DF2's lattice (a = 3.811 Å), and is 6.6 Å thick, with its lowest 50% of atoms held. In rev-vdW-DF2's tests of this slab with Cl, CO and an adatom, a finer k-mesh than the energies' moved an energy of adsorption by up to 0.01 eV (0.6%), a wider cell (where the site was the same) by 0.04 eV (2.1%), and more held layers by 0.06 eV (3.0%), where the percentages are of those energies' mean size. The clean slab has no moment in rev-vdW-DF2, but r²SCAN+rVV10 has a magnetic state that is 3 meV an atom lower, which isn't used.", "method": "Plane-wave PAW DFT in our DFT code. rev-vdW-DF2 made the structures and vibrations, from starts that learned potentials proposed, and r²SCAN+rVV10, optB88-vdW and RPBE are single points on those structures. optB88-vdW is close kin to rev-vdW-DF2, so their agreement shows little. RPBE has no dispersion, so it binds large fragments too weakly, to the slab and to each other. A star marks what is adsorbed. Energies are electronic, with no zero-point energy unless they say so. PET-MAD ran with D3 dispersion. The slab is Rh64, with its lowest 32 atoms held, in a cell of 1.01 nm² by 22.5 Å, with a dipole correction. Its k-mesh is 2×2 shifted for structures and 3×3 shifted for energies, which are extrapolated from a Gaussian smearing of 0.2 eV. Each energy had a search for lower electronic states. rev-vdW-DF2's also tested for a magnet, and the other methods have spin only where it found one. In a bond or a structure the slab's atoms are marked (s) and the layer's (l), and z is from the slab's highest atom under the layer alone. Atoms count as bonded within 1.22 times the sum of their covalent radii plus 0.1 Å, and hollows of different stacking aren't told apart. Wavenumbers are with the slab held still, so by the reduced mass the stretch of a bond to one of its atoms is too low, by up to about half where that atom is much the lighter. The layer is held still too, so the stretch of a heavy atom's bond to one of its light atoms can be several times too low. The layer's copies are spectators, and whatever the equation names is added to them. Every structure has that same count, which stay whole on the slab but are arranged anew, and its energy is taken against the layer alone, as its own search arranged it, which needn't be the lowest way. What is added can squeeze the spectators into the rest of a small cell, which can cost more than on a wide face at this coverage. Only a metal atom that is added, bare or in a complex, may bond to spectators, and not if one of its ligands is their like. Any other bond to one counts as another species, and so as another step. Whether such a layer would form, or last at a process's temperature, isn't tested here. Each reactant and product is at its lowest found, in a cell of its own with the whole layer. But O2* was sought by landing the free molecule, so a lower form may lie behind a barrier. A path may pass through such a form, and the values still count from the given one.", "the_layer_alone_in_rev-vdW-DF2": {"copies_by_their_bonds": {"C to 1 Rh (×3)": 3}}, "search": "The learned potential PET-MAD began 18 scans and 40 guesses with the bonds half made, tried tops in 64 further arrangements of the spectators, and refined the lowest. DFT tried 3 of its lowest paths, and a lower one may exist. Moves between sites, of the spectators too, are taken to be faster than the step.", "known_errors": ["Against 15 barriers of small molecules on Ru, Rh, Ir and NiAl, derived from measurements (three are those of functionals that match molecular beams, one of them RPBE), the mean absolute error was 0.41 eV (46% of the mean size) in rev-vdW-DF2, 0.50 (55%) in r²SCAN+rVV10, 0.35 (39%) in optB88-vdW and 0.16 (18%) in RPBE. On average rev-vdW-DF2 put the 7 from the gas 0.56 eV (77%) too low, the 5 splittings on the surface 0.29 eV (31%) too low and the 3 recombinations 0.28 eV (22%) too high. In rev-vdW-DF2, 29 differences between them of over 0.2 eV (0.87 on average) were 58% off, and 86% had the right sign. So rev-vdW-DF2 missed our pass mark (0.2 eV and 25%, with differences under 50% off and 85% right in sign). RPBE met it. Trends between faces are barely tested. No measured case had a halogen, a precursor or a large ligand, or was on Mo or a silicide.", "That check is of clean faces. Among spectators only two values were checked, water's binding among O on Ru and CO's barrier to burning among O on Rh (with 0.44 of a layer, against the measured 0.5), and the mean absolute error was 0.18 eV (20% of the mean size) in rev-vdW-DF2, 0.33 (37%) in r²SCAN+rVV10, 0.18 (21%) in optB88-vdW and 0.27 (30%) in RPBE. These are too few for a pass.", "A lower arrangement may exist. A fragment that is no step's reactant has seldom had such a start.", "Of 161 random states and tops on covered faces, a search twice as long from another seed found one lower by over 0.1 eV for 29 (18%), by 1.12 eV at most, and only a higher one for 25. It found one for 1 of the 2 that had none.", "In 14 random cases with no spin in the narrower cells, VASP's r²SCAN+rVV10 gave the saddles' heights over their two ends within 0.008 eV of this program's on average (1.0% of their mean size), and 0.04 eV at worst."], "outcome": "The top is a saddle that was converged on DFT's forces, with a negative curvature along its mode. DFT relaxations from its two sides gave the structures before and after it. Those could stop at 0.05 eV/Å, so either may be a shelf and no true minimum.", "top_above_the_reactants_eV": {"covered": {"rev-vdW-DF2": 0.05, "r²SCAN+rVV10": 0.11, "optB88-vdW": 0.04, "RPBE": 0.07, "range": "0.07 eV, of values near zero (0.07 eV without RPBE)"}}, "top_above_the_free_molecule_eV": {"covered": {"rev-vdW-DF2": -1.8, "r²SCAN+rVV10": -1.78, "optB88-vdW": -1.86, "RPBE": -0.76, "range": "1.10 eV, 71% of their mean size (0.08 eV without RPBE)", "signs": "agree"}, "clean": {"rev-vdW-DF2": -1.61, "r²SCAN+rVV10": -1.56, "optB88-vdW": -1.66, "RPBE": -0.81}}, "top_above_the_products_eV": {"covered": {"rev-vdW-DF2": 2.63, "r²SCAN+rVV10": 2.85, "optB88-vdW": 2.57, "RPBE": 2.42, "range": "0.43 eV, 16% of their mean size (0.28 eV without RPBE)"}, "clean": {"rev-vdW-DF2": 2.81, "r²SCAN+rVV10": 3.08, "optB88-vdW": 2.8, "RPBE": 2.69}}, "reaction_energy_eV": {"covered": {"rev-vdW-DF2": -2.57, "r²SCAN+rVV10": -2.74, "optB88-vdW": -2.52, "RPBE": -2.35, "range": "0.39 eV, 15% of their mean size (0.22 eV without RPBE)", "signs": "agree"}}, "rise_of_the_top_from_the_clean_face_eV": {"rev-vdW-DF2": -0.19, "r²SCAN+rVV10": -0.21, "optB88-vdW": -0.21, "RPBE": 0.06, "range": "0.27 eV, 161% of their mean size (0.02 eV without RPBE)", "signs": "differ, but only by RPBE's"}, "rates": {"about": "By transition-state theory, at kT/h over the highest in free energy of the top and the two sides, with no tunnelling, diffusion or count of equivalent paths. Where two fragments meet, a constant is per site, and is to be multiplied by both coverages. The adsorbate's atoms vibrate harmonically on a rigid slab, with imaginary modes and those under 50 cm⁻¹ raised to that, which understates the entropy of what is loosely bound. They leave out the layer's own vibrations and the entropy of its arrangements.", "°C": [200, 300, 400], "forward": {"rev-vdW-DF2_zero_point_change_to_the_top_eV": -0.03, "rev-vdW-DF2_prefactor_over_the_top_at_300_°C_per_s": "7.3e+12", "log10_rate_constant_per_s": {"rev-vdW-DF2": [12.6, 12.6, 12.7], "r²SCAN+rVV10": [11.9, 12.1, 12.3], "optB88-vdW": [12.6, 12.7, 12.8], "RPBE": [12.3, 12.5, 12.5], "range": [0.7, 0.6, 0.5], "range_without_RPBE": [0.7, 0.6, 0.5]}}, "backward": {"rev-vdW-DF2_zero_point_change_to_the_top_eV": -0.04, "rev-vdW-DF2_prefactor_over_the_top_at_300_°C_per_s": "1.4e+13", "log10_rate_constant_per_s": {"rev-vdW-DF2": [-14.5, -9.6, -6.2], "r²SCAN+rVV10": [-16.9, -11.6, -7.9], "optB88-vdW": [-13.8, -9.1, -5.7], "RPBE": [-12.3, -7.8, -4.7], "range": [4.6, 3.8, 3.2], "range_without_RPBE": [3.1, 2.5, 2.2]}}, "from_the_gas": {"about": "Of an ideal gas that is trapped at every collision, and then either leaves or takes this step, on 15 sites a nm². It assumes a free way to where the path begins, which may be a ready hole in the layer, so the real chance may be orders of magnitude lower.", "collisions_per_site_and_s_at_10_Pa": [14000.0, 13000.0, 12000.0], "log10_chance_per_collision_if_the_way_in_is_free": {"rev-vdW-DF2": [0.0, 0.0, 0.0], "r²SCAN+rVV10": [0.0, 0.0, 0.0], "optB88-vdW": [0.0, 0.0, 0.0], "RPBE": [0.0, 0.0, 0.0], "range": [0.0, 0.0, 0.0], "range_without_RPBE": [0.0, 0.0, 0.0]}}}, "in_rev-vdW-DF2": {"apart": {"O2*": "O to 2 Rh; O to 1 Rh", "O*": "O to 3 Rh"}, "along_the_path": {"before": {"eV_against_the_top_on_the_structures_mesh": -0.04, "parting_O1–O2_Å": 1.46, "bonded": "O to 2 Rh; O to 1 Rh"}, "top": {"eV_against_the_top_on_the_structures_mesh": 0.0, "parting_O1–O2_Å": 1.63, "bonded": "O to 2 Rh; O to 1 Rh"}, "after": {"eV_against_the_top_on_the_structures_mesh": -2.42, "parting_O1–O2_Å": 2.9, "bonded": "O to 3 Rh (×2)"}}, "at_the_top": {"bonds_to_the_slab_Å": {"O1–Rh(s)": [2.03, 2.06], "O2–Rh(s)": [1.9]}, "own_bonds_Å": {"O1–O2": 1.63}, "bader_charge_e": -0.96, "bader_charges_e": {"O1": -0.5, "O2": -0.46}, "work_function_eV": {"the_layer_alone": 4.13, "with_it": 4.43}, "wavenumbers_cm-1": "380i 192 235 274 463 518", "to_the_nearest_spectators_Å": ["O2–H(l) 2.29", "O1–H(l) 2.54", "O2–H(l) 2.89"], "structure_Å": "O1 0.00 0.00 1.41; O2 -0.16 1.60 1.67; Rh(s) 1.33 -0.11 -0.13; Rh(s) -1.30 -0.13 -0.19; Rh(s) -0.01 2.26 -0.11; H(l) 1.97 2.10 2.34; H(l) -2.41 0.12 2.22; H(l) -0.66 4.35 2.40"}}, "doubts": ["The barrier to getting through the layer from the gas has no estimate here, and may be what limits this step."], "run_times": ["a search for a fragment's layers with the learned potential PET-MAD (136 atoms): 3,012 s on 16 vCPUs (AMD EPYC).", "anneals by molecular dynamics, and relaxations with a learned potential, and not DFT (88 atoms): 107 s on one shared H100.", "relaxations with a learned potential, and not DFT (88 atoms): 1 s on one shared H100.", "rev-vdW-DF2 relaxation of a slab in our DFT code, 5 runs (88 atoms): 83 to 105 s each on 16 vCPUs (AMD EPYC).", "rev-vdW-DF2 single point on a slab in our DFT code, with a search for lower electronic states, 4 runs (88 to 90 atoms): 24 to 551 s each on 16 vCPUs (AMD EPYC, Intel Xeon).", "a search for a fragment's poses with the learned potential PET-MAD (66 atoms): 126 s on 16 vCPUs (AMD EPYC).", "a search for a step's saddles with the learned potential PET-MAD, 2 runs (66 to 90 atoms): 215 to 1,762 s each on 16 vCPUs (AMD EPYC, Intel Xeon).", "a search for a fragment's poses among spectators with the learned potential PET-MAD (90 atoms): 539 s on 16 vCPUs (Intel Xeon).", "rev-vdW-DF2 search for a saddle and its ends in our DFT code, with the learned potential PET-MAD choosing the steps (90 atoms): 639 s on 16 vCPUs (AMD EPYC).", "r²SCAN+rVV10 single point on a slab in our DFT code, with a search for lower electronic states, 2 runs (88 to 90 atoms): 127 to 208 s each on 16 vCPUs (AMD EPYC, Intel Xeon).", "optB88-vdW single point on a slab in our DFT code, with a search for lower electronic states, 2 runs (88 to 90 atoms): 74 to 178 s each on 16 vCPUs (AMD EPYC, Intel Xeon).", "RPBE single point on a slab in our DFT code, with a search for lower electronic states, 2 runs (88 to 90 atoms): 38 to 41 s each on 16 vCPUs (AMD EPYC).", "rev-vdW-DF2 force constants of an adsorbate by finite differences in our DFT code (90 atoms): 141 s on 16 vCPUs (AMD EPYC)."]}